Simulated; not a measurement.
{"property": "core-level binding energies and their shifts (XPS)", "surface": "bare Co(0001)", "species": "RuCp2 (bis(cyclopentadienyl)ruthenium), after a reaction on the surface. It is split into C10H9Ru (bonded to the surface's Co) and H (bonded to the surface's Co). Within the adsorbate 1 C–H bond opened.", "structure_from": "r²SCAN+rVV10 in our DFT code relaxed it, after a search with a learned potential. That search was for the whole adsorbate and met this product on the way, so other products may lie lower, and the barrier to it wasn't calculated. In that functional it lies at -1.49 eV from the clean slab and the free adsorbate.", "series": ["Core levels of the products of the adsorption of compounds of Ru on bare Co(0001), changing the ligands", "Core levels of the products of the adsorption of the compounds MCp2 on bare Co(0001), changing the central atom M", "Core levels of the products of the adsorption of RuCp2 on the close-packed faces of bare metals, changing the metal", "Core levels of the products of the adsorption of RuCp2 on the metals, nitrides and oxides that meet in selective deposition, changing the surface"], "slab": "The slab was cut from the bulk crystal, with 4 atomic layers. The lowest 2 are held at the bulk's places. Here its cell has 64 Co, Ru, 10 C and 10 H in all, on 0.84 nm², which makes 1.19 of the added species per nm².", "definition": "A binding energy is the energy that takes one electron out of that atom's core shell, with the other electrons relaxed and the nuclei held, as in the main line of an X-ray photoelectron spectrum (XPS). It counts from the Fermi level. For a shift from a gas, the clean face's work function is added. A shift is this line less the other, so that a positive one is a higher binding energy. Its initial-state part is the change in the depth of the shell's Kohn–Sham level without a hole, and its final-state part is the rest, which is negative where the hole is better screened. Satellites, multiplets and vibrations are left out.", "method": "Plane-wave PAW DFT in VASP 6.6.1, in r²SCAN, RPBE and PBEsol, all on that one structure, with a cutoff of 450 eV, real-space projectors, Gaussian smearing of 0.15 eV, a shifted 3×3 mesh, and the Coulomb kernel cut off across the vacuum. The PAW files are Co, Ru, C and H. Each energy is the difference of two self-consistent total energies, with and without the hole (ΔSCF). The hole is spherical and has no spin, and the rest of the core is frozen. The runs are spin-polarised, with a free moment. The electron goes to the Fermi level. Our own classical correction, for a charge and its mirror image with the calculated dipole, takes out the repulsion of the hole's periodic images. Charges are Bader's, from critic2, and count the hole's own. They're only a rough guide to a shift, since a hole makes its atom's basin swell, and the border between two atoms of one element moves easily. So a species' gain of Bader electrons overstates what the hole draws from the slab, most of all where its atom is bonded to the surface. A bond here is a distance within about 0.4 Å of the sum of two covalent radii.", "scale": "The calculation gives only differences, so each functional is made to match one measured line of each element, which no shift depends on: Ru 3d5/2 at 280 eV from the Fermi level in ruthenium (as given by the X-Ray Data Booklet); C 1s at 290.84 eV in CH4 gas (as given by Wang and Chong, 2025); Co 2p3/2 at 778.06 eV from the Fermi level in CoTe₂ (as given by Shelke et al., 2025).", "known_errors": "Our lab check was on faces of metals, clean and with atoms or small molecules. r²SCAN missed 19 measured shifts of the substrate's own top atoms by 0.07 eV on average, or 20% of their mean size (RPBE by 0.06 eV and PBEsol by 0.06 eV), and by 0.1 at most, and had the right sign in 15 of the 15 of 0.2 eV or more. It missed 34 binding energies by 0.20 eV on average, or 0.05% (RPBE by 0.26 eV and PBEsol by 0.27 eV), and by 0.7 at most. In a change of those from one species or surface to another it missed by 0.29 eV, or 23% of the changes' mean size. That met our own marks. It had no case like this one, with such a species on this sort of substrate, so these values' errors may be larger. A transition metal's own line in a compound is less sure: r²SCAN missed 6 measured shifts of Ti, Cr, Fe and Co between gases by 0.45 eV on average, or 18% (HSE06 by 0.30 eV). The scale of Ru and Co is set in a metallic crystal, and carries over to other materials less well. On such scales r²SCAN's binding energies of gases were off from measurements by -0.1 to +0.1 eV for Sn, -1.2 to -0.3 eV for Ti, -1.1 to -0.3 eV for Cr, +0.3 to +0.4 eV for Fe and +0.2 to +0.9 eV for Co (at most 0.3%), and no other element was tested. A distance between such a line and another element's has that error too, and shifts between like compounds should be surer. On the molecules by which we chose the PAW files, r²SCAN's shifts differed on average from those of all-electron PySCF, whose whole core relaxes, by 0.34 eV for Ru (5%; 3 molecules; 0.07 eV in the final-state part alone), 0.05 eV for C (1%; 10 molecules; 0.03 eV in the final-state part alone) and 0.04 eV for Co (5%; 2 molecules; 0.17 eV in the final-state part alone). In tests on Al, Cu or Ru, a line moved by 0.02 eV on average and 0.07 at most with the holes twice as far apart, at the same coverage (6 holes, in PBEsol); by 0.01 eV on average and 0.02 at most with a finer k-mesh (6 holes, in PBEsol); by 0.04 eV on average and 0.14 at most with a cutoff of 600 eV and exact projectors (6 holes, in r²SCAN). At the top of a tall species the holes' distance moved one by 0.11 eV. No thicker slab of a metal was tested. No shift of a surface species from a free molecule was checked against measurements, and such a one also has the error of the face's vacuum level. The lines are for this coverage, and include the field of the species in the other cells. In three PBEsol tests outside metals, a quarter of the coverage moved a line by 0.14 to 0.37 eV, or 14 to 27% of the species' change to the vacuum level. A line also depends on its structure: bonds 0.02 Å shorter moved one molecule's Hf 4f by 0.22 eV.", "substrate": {"about": "Its own lines are of a hole in a supercell of 36 atoms of the bulk crystal, at the slab's calculated lattice. The scales' crystals have lattices of their own, so even a pure metal's line can differ a little from the one that sets its scale.", "binding_energy_eV": {"Co 2p3/2": {"r²SCAN": 778.42, "RPBE": 778.29, "PBEsol": 778.35}}, "clean_face's_work_function_eV": {"r²SCAN": 5.01, "RPBE": 4.78, "PBEsol": 5.1}, "work_function_with_the_species_in_r²SCAN_eV": 3.29}, "lines": [{"line": "Ru 3d5/2", "atom": "Ru1", "which_is": "Ru in C10H9Ru, bonded to 10 C", "atoms_like_it_with_itself": 1, "bond_lengths_ang": {"C": "2.16 to 2.23"}, "height_over_the_clean_face's_outermost_heavy_atom_ang": 3.4, "binding_energy_eV": {"r²SCAN": 280.52, "RPBE": 280.43, "PBEsol": 280.35}, "shifts": [{"from": "free RuCp2's Ru bonded to 10 C", "eV": {"r²SCAN": -0.23, "RPBE": -0.44, "PBEsol": -0.26}, "initial-state_part_in_r²SCAN_eV": 1.93, "final-state_part_in_r²SCAN_eV": -2.16}], "in_r²SCAN": {"bader_charge_without_and_with_the_hole_e": [0.62, 0.36], "species'_gain_of_bader_electrons_with_the_hole": 0.68, "correction_for_the_hole's_images_already_included_eV": -0.04}}, {"line": "C 1s", "atom": "C2", "which_is": "C in C10H9Ru, bonded to 2 C and Ru, and to 3 Co of the surface", "atoms_like_it_with_itself": 1, "bond_lengths_ang": {"C": [1.46, 1.47], "Ru": [2.23], "surface Co": [2.0, 2.22, 2.33]}, "height_over_the_clean_face's_outermost_heavy_atom_ang": 1.7, "binding_energy_eV": {"r²SCAN": 284.19, "RPBE": 284.33, "PBEsol": 284.48}, "shifts": [{"from": "free RuCp2's C bonded to H, 2 C and Ru", "eV": {"r²SCAN": -0.88, "RPBE": -0.91, "PBEsol": -0.63}, "initial-state_part_in_r²SCAN_eV": 1.79, "final-state_part_in_r²SCAN_eV": -2.67}], "in_r²SCAN": {"bader_charge_without_and_with_the_hole_e": [-0.46, -1.15], "species'_gain_of_bader_electrons_with_the_hole": 0.71, "correction_for_the_hole's_images_already_included_eV": -0.02}}, {"line": "C 1s", "atom": "C3", "which_is": "C in C10H9Ru, bonded to H, 2 C and Ru", "atoms_like_it_with_itself": 9, "bond_lengths_ang": {"H": [1.08], "C": [1.42, 1.43], "Ru": [2.2]}, "height_over_the_clean_face's_outermost_heavy_atom_ang": 4.3, "doubt": "With a hole in every cell the work function is under 2 eV, so the species probably draws too many electrons. In one such test, putting the holes twice as far apart cut those by 30%, and the line by 0.11 eV. The hole draws much of an electron from the slab, although it lies over 4 Å above the surface. That state may be weak in a spectrum, whose main line would then lie higher.", "binding_energy_eV": {"r²SCAN": 285.07, "RPBE": 285.01, "PBEsol": 285.03}, "shifts": [{"from": "free RuCp2's C bonded to H, 2 C and Ru", "eV": {"r²SCAN": 0.0, "RPBE": -0.23, "PBEsol": -0.08}, "initial-state_part_in_r²SCAN_eV": 1.64, "final-state_part_in_r²SCAN_eV": -1.64}], "in_r²SCAN": {"bader_charge_without_and_with_the_hole_e": [-0.1, -1.24], "species'_gain_of_bader_electrons_with_the_hole": 0.57, "range_of_the_like_atoms'_initial-state_shifts_from_this_one_eV": [-0.11, 0.13], "correction_for_the_hole's_images_already_included_eV": -0.08}}, {"line": "Co 2p3/2", "atom": "Co4", "which_is": "surface Co bonded to H and 9 Co, and to C of the species", "atoms_like_it_with_itself": 1, "bond_lengths_ang": {"H": [1.78], "Co": "2.45 to 2.50", "species C": [2.22]}, "height_over_the_clean_face's_outermost_heavy_atom_ang": 0.1, "doubt": "The atom has a moment, so its measured line is split by the hole's spin, and this is only about the mean of those parts.", "binding_energy_eV": {"r²SCAN": 778.3, "RPBE": 778.09, "PBEsol": 778.13}, "shifts": [{"from": "the substrate's own line", "eV": {"r²SCAN": -0.12, "RPBE": -0.21, "PBEsol": -0.22}, "initial-state_part_in_r²SCAN_eV": -0.1, "final-state_part_in_r²SCAN_eV": -0.02}], "in_r²SCAN": {"bader_charge_without_and_with_the_hole_e": [0.21, 0.06], "moment_without_and_with_the_hole_muB": [1.82, 0.42], "correction_for_the_hole's_images_already_included_eV": 0.0}}, {"line": "Co 2p3/2", "atom": "Co5", "which_is": "surface Co bonded to H and 9 Co", "atoms_like_it_with_itself": 2, "bond_lengths_ang": {"H": [1.74], "Co": "2.39 to 2.50"}, "height_over_the_clean_face's_outermost_heavy_atom_ang": 0.0, "doubt": "The atom has a moment, so its measured line is split by the hole's spin, and this is only about the mean of those parts.", "binding_energy_eV": {"r²SCAN": 778.36, "RPBE": 778.14, "PBEsol": 778.17}, "shifts": [{"from": "the substrate's own line", "eV": {"r²SCAN": -0.05, "RPBE": -0.15, "PBEsol": -0.18}, "initial-state_part_in_r²SCAN_eV": -0.09, "final-state_part_in_r²SCAN_eV": 0.04}], "in_r²SCAN": {"bader_charge_without_and_with_the_hole_e": [0.07, -0.06], "moment_without_and_with_the_hole_muB": [1.83, 0.48], "correction_for_the_hole's_images_already_included_eV": 0.0}}, {"line": "Co 2p3/2", "atom": "Co6", "which_is": "surface Co bonded to 9 Co, and to C of the species", "atoms_like_it_with_itself": 2, "bond_lengths_ang": {"Co": "2.41 to 2.50", "species C": [2.33]}, "height_over_the_clean_face's_outermost_heavy_atom_ang": 0.1, "doubt": "The atom has a moment, so its measured line is split by the hole's spin, and this is only about the mean of those parts.", "binding_energy_eV": {"r²SCAN": 778.27, "RPBE": 778.08, "PBEsol": 778.14}, "shifts": [{"from": "the substrate's own line", "eV": {"r²SCAN": -0.15, "RPBE": -0.21, "PBEsol": -0.21}, "initial-state_part_in_r²SCAN_eV": -0.15, "final-state_part_in_r²SCAN_eV": 0.0}], "in_r²SCAN": {"bader_charge_without_and_with_the_hole_e": [0.13, 0.0], "moment_without_and_with_the_hole_muB": [1.88, 0.52], "range_of_the_like_atoms'_initial-state_shifts_from_this_one_eV": [0.0, 0.1], "correction_for_the_hole's_images_already_included_eV": 0.0}}], "agreement_of_the_functionals": {"shifts_whose_sign_they_agree_on": 4, "shifts_whose_sign_they_disagree_on": 0, "other_shifts_within_0.1_eV_of_zero_in_one_or_more": 2, "their_mean_span": "0.17 eV, or 71% of the shifts' mean size"}, "clean_face's_top_atoms'_binding_energies_in_r²SCAN_eV": ["Co bonded to 9 Co, 0.0 Å deep: 778.28", "Co bonded to 12 Co, 1.9 Å deep: 778.47"], "structure": {"about": "In Å, with z along the outward normal. The atoms with lines are numbered, and the rest of the species and the slab's nearest atoms follow.", "cell_ang": [[9.853, 0.0, 0.0], [-4.927, 8.533, 0.0], [0.0, 0.0, 23.0]], "atoms": ["Ru1 0.00 0.00 0.00", "C2 0.19 -1.51 -1.64", "C3 -1.36 1.46 0.93", "Co4 1.37 -2.46 -3.26", "Co5 0.13 -4.62 -3.35", "Co6 -1.11 -2.46 -3.32", "C 1.34 -1.54 -0.73", "C -0.95 -1.81 -0.77", "C -0.50 -2.05 0.56", "C 0.91 -1.89 0.58", "H 2.36 -1.34 -1.01", "H -1.99 -1.82 -1.07", "H -1.13 -2.29 1.40", "H 1.55 -1.99 1.45", "C -0.80 2.06 -0.23", "C 0.62 2.13 -0.07", "C 0.94 1.57 1.20", "C -0.28 1.15 1.81", "H -1.37 2.45 -1.08", "H 1.32 2.55 -0.78", "H 1.93 1.47 1.61", "H -0.37 0.67 2.78", "H -2.41 1.27 1.10", "H 1.39 -3.98 -2.34", "Co 0.13 -0.29 -3.21", "Co 0.13 -6.00 -5.30", "Co 0.14 -1.72 -5.25", "Co 1.36 -3.86 -5.29", "Co -1.09 -3.86 -5.29", "Co -1.09 1.82 -3.40", "Co -2.32 -1.74 -5.30", "Co -1.10 -6.71 -3.38", "Co 1.37 -6.73 -3.39", "Co -2.32 -4.58 -3.40", "Co -3.56 -2.45 -3.41", "Co 2.58 -1.75 -5.29", "Co 2.61 -4.59 -3.36", "Co 3.84 -2.45 -3.40", "Co 2.62 -0.31 -3.41", "Co -2.35 -0.30 -3.40", "Co 1.38 1.82 -3.39", "Co -4.79 -4.57 -3.41", "Co -2.33 2.53 -5.31", "Co 2.60 2.53 -5.31", "Co -1.09 0.39 -5.29", "Co -3.56 -3.87 -5.32", "Co 1.35 0.39 -5.29"]}, "run_times": ["the ground state of a slab in VASP, in PBEsol and then RPBE and then r²SCAN (85 atoms): 6,664 s on 16 vCPUs (AMD EPYC).", "a core hole of a slab in VASP, in PBEsol and then RPBE and then r²SCAN, 6 runs (85 atoms): 5,840 to 10,698 s each on 16 vCPUs (AMD EPYC, Intel Xeon)."]}